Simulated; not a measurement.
{"formula": "Mo3PtN", "space_group": "Pm-3m", "property": "plasma frequency and Fermi velocity", "method": {"name": "r²SCAN", "program": "The DFT code and BoltzTraP2 26.3.1", "known_error": "In our tests on 28 metals, its plasma frequencies missed the measured ones by 13% in the median and were mostly too high, most of all in the magnets Fe and FeSn, at 1.7 and 2.6 times the measured."}, "notes": ["BoltzTraP2 interpolated the bands from 280 irreducible k-points. The sums over the Fermi surface are at 300 K, without spin–orbit coupling. The plasma frequency is Drude's, unscreened. All electrons are taken to have one mean free path λ, which isn't calculated. Correlations that make electrons heavier are left out."], "structure": {"cell": {"a": 4.079}, "sites": [["Mo", "3c", 0, 0.5, 0.5], ["Pt", "1a", 0, 0, 0], ["N", "1b", 0.5, 0.5, 0.5]], "relaxed_in": "r²SCAN", "starting_structure": "a calculated one from the Open Quantum Materials Database"}, "values": {"plasma_frequency_eV": 5.66, "rms_fermi_velocity_1e5_m_per_s": 4.85, "resistivity_times_mean_free_path_1e-16_ohm_m2": 7.73}, "ground_state": {"method": "r²SCAN", "program": "dft", "energy_above_hull_meV_per_atom": 65, "magnetic_order": "none"}, "notes_on_the_results": {"notes": ["On their own k-mesh, these sums have 0.71 states per eV and atom at the Fermi level."]}, "run_times": {"this_property": ["r²SCAN single point with band energies, 5 runs (5 atoms, 686 k-points): from 7 s (bands at 55 k-points) to 16 s (bands at 320 k-points) on 4 vCPUs (AMD EPYC), summing to 58 s.", "BoltzTraP2, band interpolation and Boltzmann transport, 3 runs (5 atoms, 6 bands): from 7 s (280 irreducible k-points) to 10 s (140 irreducible k-points) on 4 vCPUs (AMD EPYC), summing to 27 s.", "Together these used 5.7 vCPU-minutes."]}}